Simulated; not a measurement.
{"material": "monolayer PbI₂ on Ca₂N", "family": "contacts to monolayer semiconductors", "design": {"channel": "PbI2", "contact": "Ca2N", "face": null}, "system": "monolayer PbI₂ on Ca₂N", "channel": "PbI₂", "contact": "Ca₂N", "contact_structure": "rhombohedral", "contact_face": "(0001)", "method": "One unstrained sheet on a slab of the contact, relaxed in r²SCAN+rVV10 by our DFT code, with 0.1 eV of Gaussian smearing, from a structure that the learned potential PET-MAD had chosen and relaxed. The Fermi level and the electrostatic potential are from r²SCAN+rVV10 single points in our DFT code. The work of separation is from r²SCAN+rVV10 single points on the whole and its two parts, in our DFT code. The free sheet's HSE06 band edges, from our DFT code, with spin–orbit shifts from HSE06 runs with and without the coupling in our DFT code, are placed by the electrostatic potential at the sheet's innermost atoms. The values are the cells' weighted mean. The check against measurements used spin–orbit shifts from r²SCAN+rVV10 in VASP, and wasn't repeated with the shifts that are used here.", "check_against_measurements": {"summary": "Against published spectra of 18 monolayers on clean conductors (such as those of Bruix et al.), hole barriers were 0.20 eV off (root mean square, and 0.64 at worst), and the change from one channel to another 0.13 eV off, while three monolayer transistors' electron barriers (Xing et al. and Liu et al.) were 0.16 to 0.63 eV under the calculated ones. The change from one contact to another is much less sure: in those spectra it was 0.23 eV off, no better than predicting no change (0.20), and in devices, mostly of thicker flakes that were calculated as one sheet, it was 0.34 eV off against 0.42, a gain that rests on one laboratory's series, with only 5 of 14 large calculated changes measured at half their size or more. One more measured contact gave no result, as its relaxation didn't settle. A later comparison, with one spectrum each of MoSSe, WSSe, PtTe₂, phosphorene, arsenene and PbI₂ (such as that of Sakano et al.), was worse: their hole barriers were 0.38 eV off (0.73 for phosphorene), and a change of channel 0.41 eV, against 0.73 for predicting none. Beyond those, only the dichalcogenides of Mo and W, PtSe₂, InSe and GaSe were compared. The other properties, the metallic compounds and most of the other contacts weren't.", "properties": {"electron barrier": {"bar": "missed, with an error of 0.23 eV in a change of contact in spectra, against 0.20 for predicting no change, though it met the bar in devices and, over all the spectra, for a change of channel", "least_change_taken_as_resolved": "0.45 eV"}, "hole barrier": {"bar": "missed, with an error of 0.23 eV in a change of contact in spectra, against 0.20 for predicting no change, though it met the bar in devices and, over all the spectra, for a change of channel", "least_change_taken_as_resolved": "0.45 eV"}}, "failed": {"a barrier's change between two contacts, against spectra": "an error in a change of 0.23 eV, against a bar of 0.40 and 0.20 for predicting no change, though it beat that against devices"}}, "limits": "This is an ideal, clean and static contact to an undoped sheet, unlike a metal that is evaporated straight onto one. The free sheet's edges are moved rigidly, which leaves out the contact's screening of the gap and the mixing of their states. Barriers read from transistors can be far lower. Only pure Fe, Co and Ni have spin, and no charge density wave is looked for, though a contact's free top layer can relax into one. The sheet can shift one thin slab's work function by up to about 0.3 eV.", "caution": "Some of these results are doubtful; see the notes after them.", "definitions": "The electron barrier is the sheet's conduction edge less the Fermi level, and the hole barrier the Fermi level less its valence edge. The spacing is between the two facing planes of atoms. The work of separation parts the two without letting either relax.", "free_sheet": {"structure": "1T", "lattice_A": [4.556, 4.556], "ionisation_energy_eV": 6.732, "electron_affinity_eV": 4.278}, "values": {"electron_barrier_eV": 1.183, "hole_barrier_eV": 1.271, "work_function_of_slab_underside_eV": 3.589, "vacuum_level_change_on_adding_sheet_eV": 1.466, "rigid_work_of_separation_J_per_m2": 3.066, "spacing_between_outer_planes_A": 2.476}, "cells": [{"contact_thickness": "2 layers", "contact_strains": [-0.0281, -0.0281], "area_A2": 125.82, "weight": 0.287, "values": {"electron_barrier_eV": 1.397, "hole_barrier_eV": 1.057, "work_function_of_slab_underside_eV": 3.68, "vacuum_level_change_on_adding_sheet_eV": 1.522, "rigid_work_of_separation_J_per_m2": 3.236, "spacing_between_outer_planes_A": 2.497}, "largest_force_eV_per_A": 0.03, "structure_from_learned_potential": {"cell_A": [[-2.278, 11.836, 0.0], [-9.111, -7.891, 0.0], [0.0, 0.0, 31.481]], "symbols": ["I", "Pb", "I", "I", "Pb", "I", "I", "Pb", "I", "I", "Pb", "I", "I", "Pb", "I", "I", "Pb", "I", "I", "Pb", "I", "Ca", "Ca", "Ca", "Ca", "Ca", "Ca", "Ca", "Ca", "Ca", "Ca", "Ca", "Ca", "N", "N", "N", "N", "N", "N", "N", "N", "N", "N", "N", "N", "Ca", "Ca", "Ca", "Ca", "Ca", "Ca", "Ca", "Ca", "Ca", "Ca", "Ca", "Ca", "Ca", "Ca", "Ca", "Ca", "Ca", "Ca", "Ca", "Ca", "Ca", "Ca", "Ca", "Ca", "N", "N", "N", "N", "N", "N", "N", "N", "N", "N", "N", "N", "Ca", "Ca", "Ca", "Ca", "Ca", "Ca", "Ca", "Ca", "Ca", "Ca", "Ca", "Ca"], "positions_A": [[-11.1, 0.25, 22.072], [-12.068, 4.082, 21.531], [-9.474, 2.599, 18.355], [-13.033, 3.912, 24.481], [-12.896, 7.221, 21.639], [-11.804, 5.934, 18.386], [-8.91, 5.158, 24.198], [-9.803, 6.256, 21.407], [-6.68, 5.694, 18.438], [-12.173, 8.247, 24.47], [-10.833, 9.519, 22.097], [-9.342, 9.156, 18.389], [-4.915, 4.64, 22.522], [-4.664, 7.354, 20.981], [-2.594, 6.148, 18.411], [-6.854, 9.211, 22.279], [-6.0, 12.278, 22.381], [-4.953, 9.628, 18.441], [-9.398, 12.775, 23.417], [-10.023, 15.346, 21.983], [-6.701, 13.377, 18.388], [0.027, -0.034, 15.95], [-1.094, 5.874, 15.829], [-2.332, 2.594, 15.931], [-3.447, -0.6, 15.943], [-4.578, -3.913, 16.139], [-3.372, 8.499, 16.033], [-4.576, 5.232, 16.044], [-5.742, 1.958, 15.753], [-6.843, -1.288, 15.764], [-7.99, -4.578, 15.949], [-8.031, 4.533, 15.938], [-9.114, 1.286, 15.71], [-3.813, 1.311, 14.559], [-4.947, 7.223, 14.834], [-6.106, 3.946, 14.672], [-7.227, 0.651, 14.524], [-8.347, -2.646, 14.56], [-4.924, -1.967, 14.709], [-6.094, -5.264, 14.789], [-9.514, 3.274, 14.544], [-1.53, 7.843, 14.627], [-2.673, 4.568, 14.701], [-0.397, 1.957, 14.664], [-1.509, -1.325, 14.748], [-1.882, 0.63, 13.397], [-3.104, 6.547, 13.452], [-4.184, 3.316, 13.365], [-5.282, -0.031, 13.28], [-6.41, -3.339, 13.418], [-3.027, -2.663, 13.526], [-6.47, 5.957, 13.527], [-7.61, 2.674, 13.261], [-8.761, -0.699, 13.242], [-0.785, 3.894, 13.365], [-7.608, -6.55, 13.404], [-1.967, 9.85, 13.356], [-9.491, 3.288, 9.553], [-8.352, -2.63, 9.553], [-9.491, -5.918, 9.553], [-3.796, 10.521, 9.553], [-4.935, 7.233, 9.553], [-10.63, 0.0, 9.553], [-2.658, 4.603, 9.553], [-3.796, 1.315, 9.553], [-4.935, -1.973, 9.553], [-6.074, -5.26, 9.553], [-6.074, 3.945, 9.553], [-7.213, 0.658, 9.553], [-1.898, 0.658, 8.244], [-3.037, 6.576, 8.244], [-4.176, 3.288, 8.244], [-5.315, 0.0, 8.244], [-6.454, -3.288, 8.244], [-3.037, -2.63, 8.244], [-6.454, 5.918, 8.244], [-7.593, 2.63, 8.244], [-8.732, -0.658, 8.244], [-0.759, 3.945, 8.244], [-7.593, -6.576, 8.244], [-1.898, 9.863, 8.244], [0.0, 0.0, 7.0], [-1.139, 5.918, 7.0], [-2.278, 2.63, 7.0], [-3.417, -0.658, 7.0], [-4.556, -3.945, 7.0], [-3.417, 8.548, 7.0], [-4.556, 5.26, 7.0], [-5.695, 1.973, 7.0], [-6.834, -1.315, 7.0], [-7.972, -4.603, 7.0], [-7.972, 4.603, 7.0], [-9.112, 1.315, 7.0]]}, "structure_after_dft": {"cell_A": [[-2.278, 11.836, 0.0], [-9.111, -7.891, 0.0], [0.0, 0.0, 31.481]], "symbols": ["I", "Pb", "I", "I", "Pb", "I", "I", "Pb", "I", "I", "Pb", "I", "I", "Pb", "I", "I", "Pb", "I", "I", "Pb", "I", "Ca", "Ca", "Ca", "Ca", "Ca", "Ca", "Ca", "Ca", "Ca", "Ca", "Ca", "Ca", "N", "N", "N", "N", "N", "N", "N", "N", "N", "N", "N", "N", "Ca", "Ca", "Ca", "Ca", "Ca", "Ca", "Ca", "Ca", "Ca", "Ca", "Ca", "Ca", "Ca", "Ca", "Ca", "Ca", "Ca", "Ca", "Ca", "Ca", "Ca", "Ca", "Ca", "Ca", "N", "N", "N", "N", "N", "N", "N", "N", "N", "N", "N", "N", "Ca", "Ca", "Ca", "Ca", "Ca", "Ca", "Ca", "Ca", "Ca", "Ca", "Ca", "Ca"], "positions_A": [[-11.061, 0.201, 22.136], [-12.053, 4.112, 21.42], [-9.495, 2.553, 18.397], [-13.078, 3.847, 24.33], [-12.881, 7.193, 21.491], [-11.762, 5.92, 18.377], [-8.846, 5.239, 24.14], [-9.801, 6.28, 21.371], [-6.688, 5.717, 18.477], [-12.313, 8.227, 24.362], [-11.006, 9.632, 22.08], [-9.373, 9.172, 18.426], [-4.894, 4.635, 22.428], [-4.632, 7.328, 20.955], [-2.589, 6.15, 18.442], [-6.913, 9.074, 22.253], [-6.05, 12.109, 22.205], [-4.98, 9.651, 18.457], [-9.299, 12.782, 23.074], [-10.054, 15.49, 21.825], [-6.651, 13.512, 18.432], [0.036, -0.029, 15.951], [-1.092, 5.886, 15.858], [-2.313, 2.594, 15.945], [-3.436, -0.601, 15.952], [-4.573, -3.915, 16.138], [-3.376, 8.51, 16.048], [-4.568, 5.234, 16.067], [-5.722, 1.953, 15.791], [-6.845, -1.302, 15.79], [-7.986, -4.574, 15.95], [-8.019, 4.541, 15.961], [-9.106, 1.298, 15.742], [-3.804, 1.314, 14.581], [-4.937, 7.223, 14.832], [-6.096, 3.942, 14.697], [-7.218, 0.65, 14.551], [-8.344, -2.643, 14.573], [-4.925, -1.965, 14.712], [-6.088, -5.266, 14.784], [-9.503, 3.274, 14.564], [-1.52, 7.854, 14.642], [-2.661, 4.574, 14.715], [-0.387, 1.958, 14.66], [-1.505, -1.321, 14.744], [-1.88, 0.634, 13.41], [-3.088, 6.551, 13.475], [-4.176, 3.316, 13.4], [-5.28, -0.026, 13.321], [-6.409, -3.334, 13.428], [-3.024, -2.662, 13.532], [-6.459, 5.947, 13.54], [-7.596, 2.67, 13.307], [-8.752, -0.692, 13.283], [-0.777, 3.902, 13.387], [-7.596, -6.557, 13.418], [-1.953, 9.849, 13.381], [-9.491, 3.288, 9.574], [-8.352, -2.63, 9.574], [-9.491, -5.918, 9.574], [-3.796, 10.521, 9.574], [-4.935, 7.233, 9.574], [-10.63, 0.0, 9.574], [-2.658, 4.603, 9.574], [-3.796, 1.315, 9.574], [-4.935, -1.973, 9.574], [-6.074, -5.26, 9.574], [-6.074, 3.945, 9.574], [-7.213, 0.658, 9.574], [-1.898, 0.658, 8.241], [-3.037, 6.576, 8.241], [-4.176, 3.288, 8.241], [-5.315, 0.0, 8.241], [-6.454, -3.288, 8.241], [-3.037, -2.63, 8.241], [-6.454, 5.918, 8.241], [-7.593, 2.63, 8.241], [-8.732, -0.658, 8.241], [-0.759, 3.945, 8.241], [-7.593, -6.576, 8.241], [-1.898, 9.863, 8.241], [0.0, 0.0, 7.033], [-1.139, 5.918, 7.033], [-2.278, 2.63, 7.033], [-3.417, -0.658, 7.033], [-4.556, -3.945, 7.033], [-3.417, 8.548, 7.033], [-4.556, 5.26, 7.033], [-5.695, 1.973, 7.033], [-6.834, -1.315, 7.033], [-7.972, -4.603, 7.033], [-7.972, 4.603, 7.033], [-9.112, 1.315, 7.033]]}}, {"contact_thickness": "2 layers", "contact_strains": [0.0113, 0.0113], "area_A2": 215.69, "weight": 0.713, "values": {"electron_barrier_eV": 1.097, "hole_barrier_eV": 1.357, "work_function_of_slab_underside_eV": 3.552, "vacuum_level_change_on_adding_sheet_eV": 1.444, "rigid_work_of_separation_J_per_m2": 2.998, "spacing_between_outer_planes_A": 2.467}, "largest_force_eV_per_A": 0.034, "structure_from_learned_potential": {"cell_A": [[0.0, 15.782, 0.0], [-13.667, -7.891, 0.0], [0.0, 0.0, 31.935]], "symbols": ["I", "Pb", "I", "I", "Pb", "I", "I", "Pb", "I", "I", "Pb", "I", "I", "Pb", "I", "I", "Pb", "I", "I", "Pb", "I", "I", "Pb", "I", "I", "Pb", "I", "I", "Pb", "I", "I", "Pb", "I", "I", "Pb", "I", "Ca", "Ca", "Ca", "Ca", "Ca", "Ca", "Ca", "Ca", "Ca", "Ca", "Ca", "Ca", "Ca", "Ca", "Ca", "Ca", "Ca", "Ca", "Ca", "N", "N", "N", "N", "N", "N", "N", "N", "N", "N", "N", "N", "N", "N", "N", "N", "N", "N", "N", "Ca", "Ca", "Ca", "Ca", "Ca", "Ca", "Ca", "Ca", "Ca", "Ca", "Ca", "Ca", "Ca", "Ca", "Ca", "Ca", "Ca", "Ca", "Ca", "Ca", "Ca", "Ca", "Ca", "Ca", "Ca", "Ca", "Ca", "Ca", "Ca", "Ca", "Ca", "Ca", "Ca", "Ca", "Ca", "Ca", "Ca", "Ca", "N", "N", "N", "N", "N", "N", "N", "N", "N", "N", "N", "N", "N", "N", "N", "N", "N", "N", "N", "Ca", "Ca", "Ca", "Ca", "Ca", "Ca", "Ca", "Ca", "Ca", "Ca", "Ca", "Ca", "Ca", "Ca", "Ca", "Ca", "Ca", "Ca", "Ca"], "positions_A": [[-25.504, 3.974, 21.953], [-25.905, 7.944, 21.078], [-23.034, 5.486, 18.212], [-20.755, 4.862, 21.726], [-20.876, 8.141, 21.556], [-17.476, 5.211, 18.275], [-23.652, 7.893, 23.127], [-25.062, 10.967, 22.118], [-20.638, 8.999, 18.142], [-26.803, 10.876, 24.617], [-26.8, 13.575, 21.414], [-23.072, 13.638, 18.187], [-19.049, 8.275, 23.933], [-17.602, 8.507, 21.179], [-15.755, 8.912, 18.266], [-21.15, 11.585, 21.719], [-20.739, 14.251, 20.388], [-18.371, 12.379, 18.264], [-22.809, 15.878, 21.915], [-23.145, 18.781, 20.545], [-20.46, 17.908, 18.229], [-14.964, 6.888, 24.442], [-14.501, 8.501, 21.875], [-11.548, 9.322, 18.29], [-16.678, 11.436, 22.405], [-16.067, 13.867, 20.875], [-13.992, 12.608, 18.182], [-18.431, 15.388, 22.163], [-18.041, 18.762, 22.116], [-15.13, 16.856, 18.271], [-14.422, 15.053, 23.162], [-14.579, 18.395, 21.949], [-11.051, 17.286, 18.184], [-17.802, 18.698, 24.935], [-16.215, 21.473, 21.833], [-13.366, 21.179, 18.236], [-12.206, -4.515, 15.869], [-8.618, -4.186, 15.738], [-10.795, -1.185, 15.728], [-12.988, 1.684, 15.749], [-7.239, -0.839, 15.747], [-9.296, 2.059, 15.715], [-11.459, 4.941, 15.824], [-3.62, -0.428, 15.921], [-5.706, 2.528, 15.733], [-7.86, 5.362, 15.621], [-10.019, 8.25, 15.822], [0.037, 0.017, 16.027], [-2.124, 3.019, 15.894], [-4.291, 5.835, 15.587], [-6.483, 8.719, 15.546], [-0.724, 6.322, 15.664], [-2.894, 9.159, 15.6], [-5.104, 12.002, 15.727], [-1.523, 12.449, 15.882], [-8.884, -2.066, 14.484], [-5.311, -1.667, 14.585], [-7.419, 1.242, 14.467], [-9.561, 4.126, 14.501], [-3.812, 1.69, 14.607], [-5.949, 4.576, 14.44], [-8.153, 7.446, 14.485], [-0.212, 2.106, 14.674], [-2.376, 5.026, 14.496], [-4.56, 7.908, 14.464], [-6.738, 10.797, 14.419], [-10.292, -5.398, 14.58], [-12.45, -2.435, 14.532], [-0.973, 8.355, 14.424], [-3.149, 11.224, 14.526], [-11.027, 0.851, 14.468], [-13.207, 3.735, 14.59], [-1.7, 14.539, 14.71], [-11.73, 7.049, 14.658], [-10.557, -3.316, 13.3], [-6.981, -2.881, 13.238], [-9.111, 0.008, 13.228], [-11.285, 2.919, 13.281], [-5.477, 0.404, 13.327], [-7.649, 3.282, 13.211], [-9.878, 6.216, 13.288], [-1.879, 0.837, 13.49], [-4.007, 3.692, 13.254], [-6.243, 6.622, 13.161], [-8.459, 9.552, 13.227], [-12.004, -6.649, 13.432], [-0.438, 4.136, 13.331], [-2.622, 7.081, 13.166], [-4.807, 10.02, 13.171], [-12.692, -0.375, 13.222], [-1.184, 10.462, 13.255], [-3.355, 13.342, 13.37], [-13.453, 5.855, 13.464], [-0.24, 2.076, 9.485], [-10.31, -5.399, 9.485], [-12.468, -2.492, 9.485], [-0.959, 8.306, 9.485], [-8.872, -2.076, 9.485], [-11.03, 0.831, 9.485], [-13.188, 3.738, 9.485], [-5.275, -1.661, 9.485], [-7.433, 1.246, 9.485], [-9.591, 4.153, 9.485], [-11.749, 7.06, 9.485], [-1.678, 14.536, 9.485], [-3.836, 1.661, 9.485], [-5.994, 4.568, 9.485], [-8.152, 7.475, 9.485], [-2.398, 4.984, 9.485], [-4.556, 7.891, 9.485], [-6.714, 10.798, 9.485], [-3.117, 11.213, 9.485], [-10.55, -3.322, 8.189], [-6.954, -2.907, 8.189], [-9.112, 0.0, 8.189], [-11.269, 2.907, 8.189], [-5.515, 0.415, 8.189], [-7.673, 3.322, 8.189], [-9.831, 6.23, 8.189], [-1.918, 0.831, 8.189], [-4.076, 3.738, 8.189], [-6.234, 6.645, 8.189], [-8.392, 9.552, 8.189], [-11.989, -6.645, 8.189], [-0.48, 4.153, 8.189], [-2.638, 7.06, 8.189], [-4.796, 9.967, 8.189], [-12.708, -0.415, 8.189], [-1.199, 10.383, 8.189], [-3.357, 13.29, 8.189], [-13.427, 5.814, 8.189], [-12.228, -4.568, 7.0], [-8.632, -4.153, 7.0], [-10.79, -1.246, 7.0], [-12.948, 1.661, 7.0], [-7.193, -0.831, 7.0], [-9.351, 2.076, 7.0], [-11.509, 4.984, 7.0], [-3.597, -0.415, 7.0], [-5.755, 2.492, 7.0], [-7.913, 5.399, 7.0], [-10.071, 8.306, 7.0], [0.0, 0.0, 7.0], [-2.158, 2.907, 7.0], [-4.316, 5.814, 7.0], [-6.474, 8.721, 7.0], [-0.719, 6.23, 7.0], [-2.877, 9.137, 7.0], [-5.035, 12.044, 7.0], [-1.439, 12.459, 7.0]]}, "structure_after_dft": {"cell_A": [[0.0, 15.782, 0.0], [-13.667, -7.891, 0.0], [0.0, 0.0, 31.935]], "symbols": ["I", "Pb", "I", "I", "Pb", "I", "I", "Pb", "I", "I", "Pb", "I", "I", "Pb", "I", "I", "Pb", "I", "I", "Pb", "I", "I", "Pb", "I", "I", "Pb", "I", "I", "Pb", "I", "I", "Pb", "I", "I", "Pb", "I", "Ca", "Ca", "Ca", "Ca", "Ca", "Ca", "Ca", "Ca", "Ca", "Ca", "Ca", "Ca", "Ca", "Ca", "Ca", "Ca", "Ca", "Ca", "Ca", "N", "N", "N", "N", "N", "N", "N", "N", "N", "N", "N", "N", "N", "N", "N", "N", "N", "N", "N", "Ca", "Ca", "Ca", "Ca", "Ca", "Ca", "Ca", "Ca", "Ca", "Ca", "Ca", "Ca", "Ca", "Ca", "Ca", "Ca", "Ca", "Ca", "Ca", "Ca", "Ca", "Ca", "Ca", "Ca", "Ca", "Ca", "Ca", "Ca", "Ca", "Ca", "Ca", "Ca", "Ca", "Ca", "Ca", "Ca", "Ca", "Ca", "N", "N", "N", "N", "N", "N", "N", "N", "N", "N", "N", "N", "N", "N", "N", "N", "N", "N", "N", "Ca", "Ca", "Ca", "Ca", "Ca", "Ca", "Ca", "Ca", "Ca", "Ca", "Ca", "Ca", "Ca", "Ca", "Ca", "Ca", "Ca", "Ca", "Ca"], "positions_A": [[-25.666, 3.743, 22.046], [-25.812, 7.915, 20.806], [-23.438, 5.313, 18.256], [-20.858, 5.034, 21.513], [-20.98, 8.23, 21.718], [-17.376, 5.064, 18.284], [-23.828, 7.68, 23.096], [-25.202, 10.899, 21.829], [-20.708, 8.862, 18.165], [-27.093, 10.795, 24.22], [-26.796, 13.708, 21.455], [-23.064, 13.903, 18.22], [-19.051, 8.214, 24.023], [-17.718, 8.637, 21.286], [-15.911, 8.9, 18.32], [-21.401, 11.607, 21.892], [-20.938, 14.305, 20.678], [-18.893, 12.598, 18.263], [-23.034, 15.905, 22.192], [-23.282, 18.669, 20.651], [-20.544, 17.93, 18.261], [-14.87, 6.892, 24.197], [-14.602, 8.665, 21.692], [-11.651, 9.296, 18.38], [-16.891, 11.678, 22.266], [-16.397, 14.028, 20.586], [-14.168, 12.515, 18.286], [-18.524, 15.584, 22.227], [-18.14, 18.998, 21.913], [-14.968, 16.637, 18.242], [-14.453, 15.07, 22.644], [-14.705, 18.63, 21.486], [-11.027, 17.971, 18.221], [-17.929, 19.161, 24.735], [-16.255, 21.582, 21.624], [-13.392, 21.297, 18.256], [-12.158, -4.521, 15.97], [-8.562, -4.197, 15.791], [-10.72, -1.24, 15.706], [-12.898, 1.638, 15.77], [-7.173, -0.865, 15.714], [-9.232, 2.008, 15.743], [-11.403, 4.893, 15.933], [-3.577, -0.482, 15.923], [-5.689, 2.479, 15.755], [-7.781, 5.343, 15.724], [-9.981, 8.244, 15.917], [0.058, -0.015, 16.058], [-2.08, 2.951, 15.903], [-4.253, 5.79, 15.61], [-6.42, 8.684, 15.616], [-0.681, 6.28, 15.734], [-2.818, 9.111, 15.625], [-5.034, 11.954, 15.737], [-1.448, 12.419, 15.891], [-8.818, -2.104, 14.493], [-5.249, -1.715, 14.598], [-7.358, 1.2, 14.437], [-9.485, 4.096, 14.579], [-3.781, 1.64, 14.634], [-5.907, 4.53, 14.432], [-8.079, 7.42, 14.535], [-0.172, 2.079, 14.729], [-2.326, 4.987, 14.528], [-4.494, 7.865, 14.488], [-6.676, 10.751, 14.434], [-10.24, -5.419, 14.655], [-12.41, -2.473, 14.586], [-0.908, 8.308, 14.426], [-3.092, 11.181, 14.541], [-10.959, 0.808, 14.51], [-13.138, 3.7, 14.626], [-1.644, 14.504, 14.705], [-11.678, 7.026, 14.715], [-10.515, -3.38, 13.354], [-6.918, -2.94, 13.269], [-9.049, -0.026, 13.234], [-11.206, 2.906, 13.351], [-5.414, 0.372, 13.334], [-7.603, 3.273, 13.25], [-9.812, 6.193, 13.397], [-1.829, 0.798, 13.504], [-3.968, 3.656, 13.29], [-6.198, 6.594, 13.206], [-8.408, 9.512, 13.304], [-11.952, -6.678, 13.517], [-0.386, 4.103, 13.396], [-2.548, 7.031, 13.204], [-4.749, 9.965, 13.211], [-12.642, -0.421, 13.264], [-1.117, 10.42, 13.292], [-3.294, 13.293, 13.383], [-13.368, 5.819, 13.504], [-0.24, 2.076, 9.491], [-10.31, -5.399, 9.491], [-12.468, -2.492, 9.491], [-0.959, 8.306, 9.491], [-8.872, -2.076, 9.491], [-11.03, 0.831, 9.491], [-13.188, 3.738, 9.491], [-5.275, -1.661, 9.491], [-7.433, 1.246, 9.491], [-9.591, 4.153, 9.491], [-11.749, 7.06, 9.491], [-1.678, 14.536, 9.491], [-3.836, 1.661, 9.491], [-5.994, 4.568, 9.491], [-8.152, 7.475, 9.491], [-2.398, 4.984, 9.491], [-4.556, 7.891, 9.491], [-6.714, 10.798, 9.491], [-3.117, 11.213, 9.491], [-10.55, -3.322, 8.175], [-6.954, -2.907, 8.175], [-9.112, 0.0, 8.175], [-11.269, 2.907, 8.175], [-5.515, 0.415, 8.175], [-7.673, 3.322, 8.175], [-9.831, 6.23, 8.175], [-1.918, 0.831, 8.175], [-4.076, 3.738, 8.175], [-6.234, 6.645, 8.175], [-8.392, 9.552, 8.175], [-11.989, -6.645, 8.175], [-0.48, 4.153, 8.175], [-2.638, 7.06, 8.175], [-4.796, 9.967, 8.175], [-12.708, -0.415, 8.175], [-1.199, 10.383, 8.175], [-3.357, 13.29, 8.175], [-13.427, 5.814, 8.175], [-12.228, -4.568, 7.01], [-8.632, -4.153, 7.01], [-10.79, -1.246, 7.01], [-12.948, 1.661, 7.01], [-7.193, -0.831, 7.01], [-9.351, 2.076, 7.01], [-11.509, 4.984, 7.01], [-3.597, -0.415, 7.01], [-5.755, 2.492, 7.01], [-7.913, 5.399, 7.01], [-10.071, 8.306, 7.01], [0.0, 0.0, 7.01], [-2.158, 2.907, 7.01], [-4.316, 5.814, 7.01], [-6.474, 8.721, 7.01], [-0.719, 6.23, 7.01], [-2.877, 9.137, 7.01], [-5.035, 12.044, 7.01], [-1.439, 12.459, 7.01]]}}], "notes_on_the_results": {"notes": ["in the first cell, the contact's top layer has distorted, by up to 0.21 Å, as in a charge density wave that fits this cell or by the sheet's pull, while the slab's bottom was held flat, so the barriers and the step in the vacuum level include any change that this makes in the contact", "in the second cell, the contact's top layer has distorted, by up to 0.26 Å, as in a charge density wave that fits this cell or by the sheet's pull, while the slab's bottom was held flat, so the barriers and the step in the vacuum level include any change that this makes in the contact", "a bond in the sheet has changed by over 10%, so the barriers only say where the free sheet's edges would lie"]}, "run_times": ["starting structure from the learned potential PET-MAD, 2 runs (93 to 150 atoms): 108 to 196 s each on 16 vCPUs (AMD EPYC).", "r²SCAN+rVV10 relaxation in our DFT code (93 atoms): 3,100 s on 16 vCPUs (Intel Xeon).", "r²SCAN+rVV10 single point in our DFT code, 2 runs (93 to 150 atoms): 157 to 396 s each on 60 vCPUs (AMD EPYC, Intel Xeon).", "r²SCAN+rVV10 single points on the whole and its two parts in our DFT code (93 atoms): 968 s on 16 vCPUs (Intel Xeon).", "r²SCAN+rVV10 relaxation in our DFT code (150 atoms): 2,433 s on 60 vCPUs (AMD EPYC).", "r²SCAN+rVV10 single points on the whole and its two parts in our DFT code (150 atoms): 437 s on 60 vCPUs (AMD EPYC).", "HSE06 run on the free sheet of PbI₂ for its spin–orbit shifts, without the coupling, started from r²SCAN, in our DFT code (3 atoms): 760 s on 16 vCPUs (Intel Xeon).", "HSE06 run on the free sheet of PbI₂ for its spin–orbit shifts, with the coupling, started from r²SCAN, in our DFT code (3 atoms): 3,174 s on 16 vCPUs (Intel Xeon)."]}